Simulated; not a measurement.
{"material": "amorphous Ti₀.₈Ho₀.₂O₁.₁₆N₀.₅ on 4H-SiC", "family": "amorphous insulators on GaN and silicon carbide", "design": {"channel": "4H-SiC", "host": "Ti", "guest": "Ho", "share": 0.2, "nitrogen": 0.3}, "what": "one periodic stack of amorphous Ti₀.₈Ho₀.₂O₁.₁₆N₀.₅ and 4H-SiC(0001), with two interfaces", "formula": "Ho8Ti30C120H24N22O51Si120", "method": "Quenched from the melt with the learned potential PET-MAD, and partly relaxed in r²SCAN (our DFT code) with the channel's inner planes held. The barriers use this stack's line-up, HSE06 edges for the channel, and dielectric-dependent PBE0 edges for the vibrating glass. The channel is two mirrored halves, whose backs are capped with hydrogen and face each other across a gap.", "check_against_measurements": {"summary": "Barriers for holes were compared with 18 photoemission values from three groups, mostly of simple oxides on GaN. A change of insulator within one group's values was 0.63 eV off, against 1.03 eV for predicting no change, but among the metal oxides alone it was hardly better than predicting no change. Barriers for electrons failed the same check (1.6 eV off, no better than no change), and oxynitrides, the interface's own dipole and the other properties are unchecked.", "properties": {"barrier for holes": {"bar": "missed, with an error in a change of 0.63 eV, where 0.5 was allowed and predicting no change gives 1.03", "least_change_taken_as_resolved": "0.65 eV"}}, "failed": {"barrier for electrons": "an error in a change of 1.63 eV, against a bar of 0.50 and 1.60 for predicting no change"}}, "known_limit": "Against 12 measured cases on GaN and SiC, ten of this method's conduction edges were within about 0.8 eV, as often high as low. MgO's was about 3 eV too low, and that of an oxide of Al and Ti 1.5 eV too high. So a change in the barrier for electrons between insulators was no better than predicting none. Where our DFT code holds a lanthanide's 4f shell in the core, it uses pslibrary's PAW files with an added f projector. That projector was set by agreement with VASP, so a repeat in VASP isn't wholly independent.", "caveats": ["The learned potential treated Ho as Y. DFT has Ho with its 4f shell in the core, so the edges leave out any 4f levels.", "By our own rule, a cell is partly crystallised if its cations' strongest Bragg peak is over half a perfect crystal's. Glassy ones have 0.15 to 0.4 of it, and some lie between.", "The hybrid's gaps of these glasses can miss those of real films by about 2 eV either way. Silica's is 9.9 eV against a measured 8.9 (Afanas'ev and Stesmans, 2000), and MgO's barriers on GaN are 2.3 eV for holes and 0.1 for electrons, against a measured 1.2 and 2.8 (Supardan and colleagues, 2019)."], "quench_ps": 13.8, "partly_crystallised": false, "strongest_bragg_peak_of_the_cations": 0.204, "barriers_ev": {"electrons": -0.803, "holes": 1.029}, "r2scan_gap_at_one_k_point_ev": 1.574, "largest_force_left_ev_angstrom": 0.062, "structure_from_learned_potential": {"lattice_angstrom": [[9.228, 5.328, 0.0], [-9.228, 5.328, 0.0], [0.0, 0.0, 44.027]], "sites_fractional": [["Si", 0.9974, 0.5039, 0.6227], ["Si", 0.1606, 0.8343, 0.6229], ["Si", 0.9957, 0.0048, 0.6249], ["Si", 0.1634, 0.337, 0.6252], ["Si", 0.3275, 0.6676, 0.6236], ["Si", 0.3309, 0.1668, 0.6233], ["Si", 0.4974, 0.5021, 0.6224], ["Si", 0.6576, 0.8356, 0.6224], ["Si", 0.498, 0.0014, 0.6198], ["Si", 0.6636, 0.3398, 0.6205], ["Si", 0.8278, 0.6713, 0.6223], ["Si", 0.8286, 0.1699, 0.6232], ["C", 0.1632, 0.6689, 0.6083], ["C", 0.329, 0.9996, 0.6081], ["C", 0.1641, 0.17, 0.6098], ["C", 0.3297, 0.5016, 0.6095], ["C", 0.493, 0.8321, 0.6072], ["C", 0.4954, 0.3349, 0.6076], ["C", 0.6625, 0.6703, 0.6081], ["C", 0.8281, 0.0022, 0.6091], ["C", 0.6651, 0.1717, 0.6077], ["C", 0.8323, 0.5058, 0.608], ["C", 0.9957, 0.8374, 0.6089], ["C", 0.9967, 0.3358, 0.6091], ["Si", 0.1663, 0.6671, 0.5655], ["Si", 0.332, 0.9996, 0.5653], ["Si", 0.1661, 0.1675, 0.5663], ["Si", 0.3323, 0.4999, 0.566], ["Si", 0.4985, 0.8323, 0.5649], ["Si", 0.4986, 0.3333, 0.5651], ["Si", 0.6661, 0.6675, 0.5653], ["Si", 0.8328, 0.0005, 0.5659], ["Si", 0.667, 0.1677, 0.565], ["Si", 0.8337, 0.5013, 0.5651], ["Si", 0.9993, 0.8344, 0.5658], ["Si", 0.9997, 0.3336, 0.5658], ["C", 0.1667, 0.5, 0.5511], ["C", 0.3333, 0.8333, 0.5511], ["C", 0.1667, 1.0, 0.5511], ["C", 0.3333, 0.3333, 0.5511], ["C", 0.5, 0.6667, 0.5511], ["C", 0.5, 0.1667, 0.5511], ["C", 0.6667, 0.5, 0.5511], ["C", 0.8333, 0.8333, 0.5511], ["C", 0.6667, 1.0, 0.5511], ["C", 0.8333, 0.3333, 0.5511], ["C", 0.0, 0.6667, 0.5511], ["C", 0.0, 0.1667, 0.5511], ["Si", 0.1667, 0.5, 0.5081], ["Si", 0.3333, 0.8333, 0.5081], ["Si", 0.1667, 1.0, 0.5081], ["Si", 0.3333, 0.3333, 0.5081], ["Si", 0.5, 0.6667, 0.5081], ["Si", 0.5, 0.1667, 0.5081], ["Si", 0.6667, 0.5, 0.5081], ["Si", 0.8333, 0.8333, 0.5081], ["Si", 0.6667, 1.0, 0.5081], ["Si", 0.8333, 0.3333, 0.5081], ["Si", 0.0, 0.6667, 0.5081], ["Si", 0.0, 0.1667, 0.5081], ["C", 0.1667, 0.6667, 0.4937], ["C", 0.3333, 0.0, 0.4937], ["C", 0.1667, 0.1667, 0.4937], ["C", 0.3333, 0.5, 0.4937], ["C", 0.5, 0.8333, 0.4937], ["C", 0.5, 0.3333, 0.4937], ["C", 0.6667, 0.6667, 0.4937], ["C", 0.8333, 0.0, 0.4937], ["C", 0.6667, 0.1667, 0.4937], ["C", 0.8333, 0.5, 0.4937], ["C", 0.0, 0.8333, 0.4937], ["C", 0.0, 0.3333, 0.4937], ["Si", 0.1667, 0.6667, 0.4509], ["Si", 0.3333, 0.0, 0.4509], ["Si", 0.1667, 0.1667, 0.4509], ["Si", 0.3333, 0.5, 0.4509], ["Si", 0.5, 0.8333, 0.4509], ["Si", 0.5, 0.3333, 0.4509], ["Si", 0.6667, 0.6667, 0.4509], ["Si", 0.8333, 0.0, 0.4509], ["Si", 0.6667, 0.1667, 0.4509], ["Si", 0.8333, 0.5, 0.4509], ["Si", 0.0, 0.8333, 0.4509], ["Si", 0.0, 0.3333, 0.4509], ["C", 1.0, 0.5, 0.4367], ["C", 0.1667, 0.8333, 0.4367], ["C", 0.0, 0.0, 0.4367], ["C", 0.1667, 0.3333, 0.4367], ["C", 0.3333, 0.6667, 0.4367], ["C", 0.3333, 0.1667, 0.4367], ["C", 0.5, 0.5, 0.4367], ["C", 0.6667, 0.8333, 0.4367], ["C", 0.5, 1.0, 0.4367], ["C", 0.6667, 0.3333, 0.4367], ["C", 0.8333, 0.6667, 0.4367], ["C", 0.8333, 0.1667, 0.4367], ["Si", 1.0, 0.5, 0.3937], ["Si", 0.1667, 0.8333, 0.3937], ["Si", 0.0, 0.0, 0.3937], ["Si", 0.1667, 0.3333, 0.3937], ["Si", 0.3333, 0.6667, 0.3937], ["Si", 0.3333, 0.1667, 0.3937], ["Si", 0.5, 0.5, 0.3937], ["Si", 0.6667, 0.8333, 0.3937], ["Si", 0.5, 1.0, 0.3937], ["Si", 0.6667, 0.3333, 0.3937], ["Si", 0.8333, 0.6667, 0.3937], ["Si", 0.8333, 0.1667, 0.3937], ["C", 0.1667, 0.6667, 0.3794], ["C", 0.3333, 0.0, 0.3794], ["C", 0.1667, 0.1667, 0.3794], ["C", 0.3333, 0.5, 0.3794], ["C", 0.5, 0.8333, 0.3794], ["C", 0.5, 0.3333, 0.3794], ["C", 0.6667, 0.6667, 0.3794], ["C", 0.8333, 0.0, 0.3794], ["C", 0.6667, 0.1667, 0.3794], ["C", 0.8333, 0.5, 0.3794], ["C", 0.0, 0.8333, 0.3794], ["C", 0.0, 0.3333, 0.3794], ["H", 0.1667, 0.6667, 0.3551], ["H", 0.3333, 0.0, 0.3551], ["H", 0.1667, 0.1667, 0.3551], ["H", 0.3333, 0.5, 0.3551], ["H", 0.5, 0.8333, 0.3551], ["H", 0.5, 0.3333, 0.3551], ["H", 0.6667, 0.6667, 0.3551], ["H", 0.8333, 0.0, 0.3551], ["H", 0.6667, 0.1667, 0.3551], ["H", 0.8333, 0.5, 0.3551], ["H", 0.0, 0.8333, 0.3551], ["H", 0.0, 0.3333, 0.3551], ["Si", 0.0044, 0.5068, 0.9998], ["Si", 0.1668, 0.8349, 0.0002], ["Si", 0.0013, 0.002, 0.9989], ["Si", 0.1705, 0.3339, 0.9991], ["Si", 0.3344, 0.6705, 0.0006], ["Si", 0.3348, 0.1654, 0.0001], ["Si", 0.4994, 0.4975, 0.9995], ["Si", 0.6655, 0.8339, 0.9989], ["Si", 0.5012, 0.9987, 0.0009], ["Si", 0.672, 0.334, 0.9988], ["Si", 0.8355, 0.6684, 0.0008], ["Si", 0.8391, 0.1712, 0.9985], ["C", 0.1681, 0.6698, 0.0147], ["C", 0.3344, 1.0, 0.0144], ["C", 0.1685, 0.1673, 0.0142], ["C", 0.3348, 0.5012, 0.0136], ["C", 0.5019, 0.8341, 0.0153], ["C", 0.5028, 0.3328, 0.0135], ["C", 0.6666, 0.6661, 0.0132], ["C", 0.8344, 0.002, 0.0128], ["C", 0.6703, 0.1671, 0.0135], ["C", 0.8351, 0.5016, 0.0143], ["C", 0.0002, 0.8356, 0.0144], ["C", 0.0044, 0.3374, 0.0132], ["Si", 0.1667, 0.6672, 0.0573], ["Si", 0.3333, 0.9999, 0.0572], ["Si", 0.1668, 0.1667, 0.057], ["Si", 0.3335, 0.4999, 0.0569], ["Si", 0.5005, 0.8336, 0.0575], ["Si", 0.5007, 0.3333, 0.0568], ["Si", 0.6664, 0.6665, 0.0568], ["Si", 0.8334, 0.0006, 0.0564], ["Si", 0.6677, 0.1668, 0.0568], ["Si", 0.8335, 0.5002, 0.0571], ["Si", 0.0, 0.8339, 0.0572], ["Si", 0.0008, 0.3339, 0.0567], ["C", 0.1667, 0.5, 0.0714], ["C", 0.3333, 0.8333, 0.0714], ["C", 0.1667, 1.0, 0.0714], ["C", 0.3333, 0.3333, 0.0714], ["C", 0.5, 0.6667, 0.0714], ["C", 0.5, 0.1667, 0.0714], ["C", 0.6667, 0.5, 0.0714], ["C", 0.8333, 0.8333, 0.0714], ["C", 0.6667, 1.0, 0.0714], ["C", 0.8333, 0.3333, 0.0714], ["C", 0.0, 0.6667, 0.0714], ["C", 0.0, 0.1667, 0.0714], ["Si", 0.1667, 0.5, 0.1144], ["Si", 0.3333, 0.8333, 0.1144], ["Si", 0.1667, 1.0, 0.1144], ["Si", 0.3333, 0.3333, 0.1144], ["Si", 0.5, 0.6667, 0.1144], ["Si", 0.5, 0.1667, 0.1144], ["Si", 0.6667, 0.5, 0.1144], ["Si", 0.8333, 0.8333, 0.1144], ["Si", 0.6667, 1.0, 0.1144], ["Si", 0.8333, 0.3333, 0.1144], ["Si", 0.0, 0.6667, 0.1144], ["Si", 0.0, 0.1667, 0.1144], ["C", 0.1667, 0.6667, 0.1287], ["C", 0.3333, 0.0, 0.1287], ["C", 0.1667, 0.1667, 0.1287], ["C", 0.3333, 0.5, 0.1287], ["C", 0.5, 0.8333, 0.1287], ["C", 0.5, 0.3333, 0.1287], ["C", 0.6667, 0.6667, 0.1287], ["C", 0.8333, 0.0, 0.1287], ["C", 0.6667, 0.1667, 0.1287], ["C", 0.8333, 0.5, 0.1287], ["C", 0.0, 0.8333, 0.1287], ["C", 0.0, 0.3333, 0.1287], ["Si", 0.1667, 0.6667, 0.1716], ["Si", 0.3333, 0.0, 0.1716], ["Si", 0.1667, 0.1667, 0.1716], ["Si", 0.3333, 0.5, 0.1716], ["Si", 0.5, 0.8333, 0.1716], ["Si", 0.5, 0.3333, 0.1716], ["Si", 0.6667, 0.6667, 0.1716], ["Si", 0.8333, 0.0, 0.1716], ["Si", 0.6667, 0.1667, 0.1716], ["Si", 0.8333, 0.5, 0.1716], ["Si", 0.0, 0.8333, 0.1716], ["Si", 0.0, 0.3333, 0.1716], ["C", 1.0, 0.5, 0.1857], ["C", 0.1667, 0.8333, 0.1857], ["C", 0.0, 0.0, 0.1857], ["C", 0.1667, 0.3333, 0.1857], ["C", 0.3333, 0.6667, 0.1857], ["C", 0.3333, 0.1667, 0.1857], ["C", 0.5, 0.5, 0.1857], ["C", 0.6667, 0.8333, 0.1857], ["C", 0.5, 1.0, 0.1857], ["C", 0.6667, 0.3333, 0.1857], ["C", 0.8333, 0.6667, 0.1857], ["C", 0.8333, 0.1667, 0.1857], ["Si", 1.0, 0.5, 0.2288], ["Si", 0.1667, 0.8333, 0.2288], ["Si", 0.0, 0.0, 0.2288], ["Si", 0.1667, 0.3333, 0.2288], ["Si", 0.3333, 0.6667, 0.2288], ["Si", 0.3333, 0.1667, 0.2288], ["Si", 0.5, 0.5, 0.2288], ["Si", 0.6667, 0.8333, 0.2288], ["Si", 0.5, 1.0, 0.2288], ["Si", 0.6667, 0.3333, 0.2288], ["Si", 0.8333, 0.6667, 0.2288], ["Si", 0.8333, 0.1667, 0.2288], ["C", 0.1667, 0.6667, 0.2431], ["C", 0.3333, 0.0, 0.2431], ["C", 0.1667, 0.1667, 0.2431], ["C", 0.3333, 0.5, 0.2431], ["C", 0.5, 0.8333, 0.2431], ["C", 0.5, 0.3333, 0.2431], ["C", 0.6667, 0.6667, 0.2431], ["C", 0.8333, 0.0, 0.2431], ["C", 0.6667, 0.1667, 0.2431], ["C", 0.8333, 0.5, 0.2431], ["C", 0.0, 0.8333, 0.2431], ["C", 0.0, 0.3333, 0.2431], ["H", 0.1667, 0.6667, 0.2674], ["H", 0.3333, 0.0, 0.2674], ["H", 0.1667, 0.1667, 0.2674], ["H", 0.3333, 0.5, 0.2674], ["H", 0.5, 0.8333, 0.2674], ["H", 0.5, 0.3333, 0.2674], ["H", 0.6667, 0.6667, 0.2674], ["H", 0.8333, 0.0, 0.2674], ["H", 0.6667, 0.1667, 0.2674], ["H", 0.8333, 0.5, 0.2674], ["H", 0.0, 0.8333, 0.2674], ["H", 0.0, 0.3333, 0.2674], ["O", 0.1429, 0.8273, 0.6601], ["Ti", 0.1396, 0.6163, 0.8349], ["O", 0.8257, 0.1742, 0.6612], ["Ti", 0.4656, 0.6275, 0.7371], ["O", 0.1077, 0.6426, 0.7128], ["Ti", 0.165, 0.5142, 0.6875], ["O", 0.5009, 0.7059, 0.776], ["O", 0.4105, 0.9703, 0.7075], ["N", 0.6923, 0.3257, 0.9602], ["O", 0.1722, 0.1688, 0.9143], ["O", 0.2648, 0.8149, 0.7626], ["O", 0.1631, 0.1528, 0.7245], ["Ti", 0.7109, 0.8202, 0.7884], ["O", 0.3992, 0.3019, 0.815], ["N", 0.2625, 0.5385, 0.728], ["N", 0.9529, 0.6107, 0.7727], ["Ti", 0.4163, 0.2854, 0.8635], ["Ti", 0.6359, 0.4814, 0.6863], ["N", 0.6112, 0.3132, 0.8575], ["N", 0.5442, 0.8132, 0.7183], ["O", 0.3361, 0.6875, 0.964], ["Ti", 0.1422, 0.6371, 0.7573], ["N", 0.8764, 0.0452, 0.7198], ["O", 0.136, 0.0227, 0.7845], ["O", 0.6272, 0.6069, 0.7178], ["Ti", 0.1447, 0.3963, 0.8714], ["O", 0.8648, 0.5285, 0.9094], ["O", 0.7751, 0.3153, 0.8055], ["Ho", 0.3695, 0.5059, 0.8088], ["O", 0.8668, 0.0387, 0.9048], ["O", 0.6839, 0.1647, 0.7356], ["N", 0.8143, 0.5175, 0.7074], ["O", 0.6654, 0.3536, 0.6576], ["Ti", 0.1863, 0.3329, 0.7413], ["Ho", 0.4985, 0.9644, 0.7559], ["O", 0.8399, 0.6706, 0.9625], ["N", 0.1467, 0.8362, 0.9613], ["O", 0.4903, 0.481, 0.9615], ["Ti", 0.0175, 0.027, 0.754], ["N", 0.0255, 0.2002, 0.7693], ["Ho", 0.6181, 0.1805, 0.6903], ["Ti", 0.1491, 0.9905, 0.9379], ["O", 0.8166, 0.6668, 0.6601], ["O", 0.665, 0.6564, 0.8817], ["O", 0.3107, 0.9952, 0.9043], ["O", 0.0054, 0.5197, 0.6602], ["Ti", 0.3191, 0.1143, 0.8024], ["O", 0.5457, 0.6952, 0.8358], ["Ti", 0.3363, 0.3097, 0.9385], ["Ti", 0.1806, 0.9265, 0.875], ["Ti", 0.8151, 0.448, 0.8709], ["O", 0.4104, 0.1475, 0.7632], ["N", 0.3702, 0.4126, 0.7595], ["Ti", 0.4914, 0.3334, 0.7498], ["O", 0.5147, 0.3105, 0.7084], ["O", 0.0349, 0.8414, 0.9064], ["O", 0.0453, 0.335, 0.9083], ["Ho", 0.2168, 0.0045, 0.6945], ["O", 0.9878, 0.4555, 0.8569], ["N", 0.6769, 0.4551, 0.7635], ["N", 0.0109, 0.015, 0.9598], ["N", 0.3186, 0.6671, 0.6634], ["Ti", 0.824, 0.6239, 0.7426], ["N", 0.7154, 0.0928, 0.8485], ["O", 0.7461, 0.2505, 0.9032], ["O", 0.5142, 0.5037, 0.6593], ["O", 0.6854, 0.6167, 0.8045], ["O", 0.8659, 0.1958, 0.9603], ["Ti", 0.0052, 0.163, 0.9317], ["O", 0.7235, 0.0015, 0.7791], ["Ti", 0.461, 0.8374, 0.6837], ["O", 0.451, 0.05, 0.8117], ["O", 0.4617, 0.3149, 0.9079], ["Ti", 0.4604, 0.624, 0.8734], ["Ho", 0.6615, 0.6526, 0.9311], ["O", 0.4677, 0.6694, 0.9144], ["Ti", 0.996, 0.6769, 0.94], ["N", 0.2715, 0.5997, 0.8573], ["Ho", 0.8978, 0.1263, 0.8174], ["Ti", 0.7287, 0.0754, 0.8896], ["Ti", 0.7414, 0.7083, 0.8417], ["Ti", 0.6265, 0.183, 0.8299], ["O", 0.1685, 0.7944, 0.8481], ["N", 0.0011, 0.5264, 0.9607], ["N", 0.1464, 0.3473, 0.6644], ["Ti", 0.8613, 0.1766, 0.7425], ["O", 0.0042, 0.3241, 0.7173], ["O", 0.6349, 0.8339, 0.6595], ["N", 0.6492, 0.8229, 0.96], ["O", 0.1834, 0.5648, 0.7962], ["O", 0.3358, 0.153, 0.6597], ["O", 0.4973, 0.9893, 0.9637], ["Ho", 0.5179, 0.1463, 0.9274], ["Ti", 0.978, 0.6591, 0.6874], ["O", 0.5171, 0.0026, 0.6565], ["O", 0.5554, 0.9607, 0.9075], ["Ti", 0.8516, 0.3584, 0.9392], ["O", 0.8441, 0.5906, 0.8437], ["N", 0.3352, 0.1617, 0.9603], ["Ti", 0.4947, 0.8203, 0.9416], ["N", 0.3567, 0.4241, 0.8678], ["N", 0.8299, 0.8888, 0.8234], ["O", 0.8352, 0.8245, 0.7578], ["O", 0.9809, 0.8101, 0.7123], ["Ho", 0.7767, 0.8346, 0.696], ["O", 0.2609, 0.0962, 0.8513], ["Ti", 0.9833, 0.1708, 0.683], ["O", 0.1808, 0.3255, 0.9616], ["O", 0.0955, 0.2805, 0.8399], ["N", 0.9867, 0.0164, 0.6638], ["Ti", 0.7924, 0.5006, 0.798]]}, "structure_after_r2scan": {"lattice_angstrom": [[9.228, 5.328, 0.0], [-9.228, 5.328, 0.0], [0.0, 0.0, 44.027]], "sites_fractional": [["Si", 0.9991, 0.5019, 0.6226], ["Si", 0.1622, 0.8323, 0.6226], ["Si", 0.9967, 0.0025, 0.6244], ["Si", 0.1644, 0.3344, 0.625], ["Si", 0.329, 0.6655, 0.6234], ["Si", 0.3322, 0.165, 0.6231], ["Si", 0.4993, 0.4999, 0.6225], ["Si", 0.6598, 0.8338, 0.6223], ["Si", 0.499, 0.9995, 0.62], ["Si", 0.6649, 0.3369, 0.6205], ["Si", 0.8296, 0.6688, 0.6223], ["Si", 0.8297, 0.1676, 0.6228], ["C", 0.1646, 0.667, 0.6083], ["C", 0.3304, 0.998, 0.6081], ["C", 0.1654, 0.1681, 0.6096], ["C", 0.3315, 0.4997, 0.6096], ["C", 0.4949, 0.8308, 0.6074], ["C", 0.4969, 0.3331, 0.6077], ["C", 0.6641, 0.6685, 0.6083], ["C", 0.8291, 0.0004, 0.6089], ["C", 0.6657, 0.1694, 0.6078], ["C", 0.8334, 0.5034, 0.6082], ["C", 0.997, 0.8352, 0.6089], ["C", 0.9977, 0.334, 0.6091], ["Si", 0.1666, 0.6668, 0.5654], ["Si", 0.3323, 0.9992, 0.5653], ["Si", 0.1664, 0.1672, 0.5662], ["Si", 0.3327, 0.4995, 0.566], ["Si", 0.4986, 0.832, 0.5649], ["Si", 0.4989, 0.333, 0.5652], ["Si", 0.6664, 0.6672, 0.5654], ["Si", 0.8328, 0.0, 0.5657], ["Si", 0.667, 0.1673, 0.5649], ["Si", 0.8339, 0.501, 0.5652], ["Si", 0.9994, 0.8339, 0.5657], ["Si", 0.9998, 0.3333, 0.5658], ["C", 0.1667, 0.5, 0.5511], ["C", 0.3333, 0.8333, 0.5511], ["C", 0.1667, 1.0, 0.5511], ["C", 0.3333, 0.3333, 0.5511], ["C", 0.5, 0.6667, 0.5511], ["C", 0.5, 0.1667, 0.5511], ["C", 0.6667, 0.5, 0.5511], ["C", 0.8333, 0.8333, 0.5511], ["C", 0.6667, 1.0, 0.5511], ["C", 0.8333, 0.3333, 0.5511], ["C", 0.0, 0.6667, 0.5511], ["C", 0.0, 0.1667, 0.5511], ["Si", 0.1667, 0.5, 0.5081], ["Si", 0.3333, 0.8333, 0.5081], ["Si", 0.1667, 1.0, 0.5081], ["Si", 0.3333, 0.3333, 0.5081], ["Si", 0.5, 0.6667, 0.5081], ["Si", 0.5, 0.1667, 0.5081], ["Si", 0.6667, 0.5, 0.5081], ["Si", 0.8333, 0.8333, 0.5081], ["Si", 0.6667, 1.0, 0.5081], ["Si", 0.8333, 0.3333, 0.5081], ["Si", 0.0, 0.6667, 0.5081], ["Si", 0.0, 0.1667, 0.5081], ["C", 0.1667, 0.6667, 0.4937], ["C", 0.3333, 0.0, 0.4937], ["C", 0.1667, 0.1667, 0.4937], ["C", 0.3333, 0.5, 0.4937], ["C", 0.5, 0.8333, 0.4937], ["C", 0.5, 0.3333, 0.4937], ["C", 0.6667, 0.6667, 0.4937], ["C", 0.8333, 0.0, 0.4937], ["C", 0.6667, 0.1667, 0.4937], ["C", 0.8333, 0.5, 0.4937], ["C", 0.0, 0.8333, 0.4937], ["C", 0.0, 0.3333, 0.4937], ["Si", 0.1667, 0.6667, 0.4509], ["Si", 0.3333, 0.0, 0.4509], ["Si", 0.1667, 0.1667, 0.4509], ["Si", 0.3333, 0.5, 0.4509], ["Si", 0.5, 0.8333, 0.4509], ["Si", 0.5, 0.3333, 0.4509], ["Si", 0.6667, 0.6667, 0.4509], ["Si", 0.8333, 0.0, 0.4509], ["Si", 0.6667, 0.1667, 0.4509], ["Si", 0.8333, 0.5, 0.4509], ["Si", 0.0, 0.8333, 0.4509], ["Si", 0.0, 0.3333, 0.4509], ["C", 1.0, 0.5, 0.4367], ["C", 0.1667, 0.8333, 0.4367], ["C", 0.0, 0.0, 0.4367], ["C", 0.1667, 0.3333, 0.4367], ["C", 0.3333, 0.6667, 0.4367], ["C", 0.3333, 0.1667, 0.4367], ["C", 0.5, 0.5, 0.4367], ["C", 0.6667, 0.8333, 0.4367], ["C", 0.5, 1.0, 0.4367], ["C", 0.6667, 0.3333, 0.4367], ["C", 0.8333, 0.6667, 0.4367], ["C", 0.8333, 0.1667, 0.4367], ["Si", 1.0, 0.5, 0.3937], ["Si", 0.1667, 0.8333, 0.3937], ["Si", 0.0, 0.0, 0.3937], ["Si", 0.1667, 0.3333, 0.3937], ["Si", 0.3333, 0.6667, 0.3937], ["Si", 0.3333, 0.1667, 0.3937], ["Si", 0.5, 0.5, 0.3937], ["Si", 0.6667, 0.8333, 0.3937], ["Si", 0.5, 1.0, 0.3937], ["Si", 0.6667, 0.3333, 0.3937], ["Si", 0.8333, 0.6667, 0.3937], ["Si", 0.8333, 0.1667, 0.3937], ["C", 0.1667, 0.6667, 0.3794], ["C", 0.3333, 0.0, 0.3794], ["C", 0.1667, 0.1667, 0.3794], ["C", 0.3333, 0.5, 0.3794], ["C", 0.5, 0.8333, 0.3794], ["C", 0.5, 0.3333, 0.3794], ["C", 0.6667, 0.6667, 0.3794], ["C", 0.8333, 0.0, 0.3794], ["C", 0.6667, 0.1667, 0.3794], ["C", 0.8333, 0.5, 0.3794], ["C", 0.0, 0.8333, 0.3794], ["C", 0.0, 0.3333, 0.3794], ["H", 0.1667, 0.6667, 0.3551], ["H", 0.3333, 0.0, 0.3551], ["H", 0.1667, 0.1667, 0.3551], ["H", 0.3333, 0.5, 0.3551], ["H", 0.5, 0.8333, 0.3551], ["H", 0.5, 0.3333, 0.3551], ["H", 0.6667, 0.6667, 0.3551], ["H", 0.8333, 0.0, 0.3551], ["H", 0.6667, 0.1667, 0.3551], ["H", 0.8333, 0.5, 0.3551], ["H", 0.0, 0.8333, 0.3551], ["H", 0.0, 0.3333, 0.3551], ["Si", 0.0045, 0.5038, 0.0001], ["Si", 0.1667, 0.8318, 0.0005], ["Si", 0.002, 0.9995, 0.9994], ["Si", 0.1716, 0.3314, 0.9991], ["Si", 0.3348, 0.6681, 0.0004], ["Si", 0.3351, 0.1626, 0.0003], ["Si", 0.4998, 0.4954, 0.9992], ["Si", 0.666, 0.8315, 0.999], ["Si", 0.5014, 0.9963, 0.001], ["Si", 0.6722, 0.3315, 0.9989], ["Si", 0.8358, 0.6659, 0.0008], ["Si", 0.8395, 0.1686, 0.9989], ["C", 0.169, 0.6673, 0.0148], ["C", 0.3349, 0.9976, 0.0145], ["C", 0.1691, 0.1654, 0.0144], ["C", 0.3355, 0.4995, 0.0133], ["C", 0.502, 0.8319, 0.0152], ["C", 0.5031, 0.3313, 0.0134], ["C", 0.667, 0.664, 0.0131], ["C", 0.8346, 0.9997, 0.0129], ["C", 0.6704, 0.1648, 0.0136], ["C", 0.8352, 0.4996, 0.0144], ["C", 0.0001, 0.8329, 0.0146], ["C", 0.005, 0.3349, 0.0132], ["Si", 0.1669, 0.6668, 0.0574], ["Si", 0.3332, 0.9994, 0.0573], ["Si", 0.167, 0.1663, 0.057], ["Si", 0.3336, 0.4997, 0.0567], ["Si", 0.5005, 0.8331, 0.0574], ["Si", 0.5007, 0.3329, 0.0568], ["Si", 0.6663, 0.666, 0.0568], ["Si", 0.8332, 0.0, 0.0566], ["Si", 0.6676, 0.1663, 0.0568], ["Si", 0.8334, 0.4997, 0.0571], ["Si", 1.0, 0.8334, 0.0572], ["Si", 0.0011, 0.3336, 0.0567], ["C", 0.1667, 0.5, 0.0714], ["C", 0.3333, 0.8333, 0.0714], ["C", 0.1667, 1.0, 0.0714], ["C", 0.3333, 0.3333, 0.0714], ["C", 0.5, 0.6667, 0.0714], ["C", 0.5, 0.1667, 0.0714], ["C", 0.6667, 0.5, 0.0714], ["C", 0.8333, 0.8333, 0.0714], ["C", 0.6667, 1.0, 0.0714], ["C", 0.8333, 0.3333, 0.0714], ["C", 0.0, 0.6667, 0.0714], ["C", 0.0, 0.1667, 0.0714], ["Si", 0.1667, 0.5, 0.1144], ["Si", 0.3333, 0.8333, 0.1144], ["Si", 0.1667, 1.0, 0.1144], ["Si", 0.3333, 0.3333, 0.1144], ["Si", 0.5, 0.6667, 0.1144], ["Si", 0.5, 0.1667, 0.1144], ["Si", 0.6667, 0.5, 0.1144], ["Si", 0.8333, 0.8333, 0.1144], ["Si", 0.6667, 1.0, 0.1144], ["Si", 0.8333, 0.3333, 0.1144], ["Si", 0.0, 0.6667, 0.1144], ["Si", 0.0, 0.1667, 0.1144], ["C", 0.1667, 0.6667, 0.1287], ["C", 0.3333, 0.0, 0.1287], ["C", 0.1667, 0.1667, 0.1287], ["C", 0.3333, 0.5, 0.1287], ["C", 0.5, 0.8333, 0.1287], ["C", 0.5, 0.3333, 0.1287], ["C", 0.6667, 0.6667, 0.1287], ["C", 0.8333, 0.0, 0.1287], ["C", 0.6667, 0.1667, 0.1287], ["C", 0.8333, 0.5, 0.1287], ["C", 0.0, 0.8333, 0.1287], ["C", 0.0, 0.3333, 0.1287], ["Si", 0.1667, 0.6667, 0.1716], ["Si", 0.3333, 0.0, 0.1716], ["Si", 0.1667, 0.1667, 0.1716], ["Si", 0.3333, 0.5, 0.1716], ["Si", 0.5, 0.8333, 0.1716], ["Si", 0.5, 0.3333, 0.1716], ["Si", 0.6667, 0.6667, 0.1716], ["Si", 0.8333, 0.0, 0.1716], ["Si", 0.6667, 0.1667, 0.1716], ["Si", 0.8333, 0.5, 0.1716], ["Si", 0.0, 0.8333, 0.1716], ["Si", 0.0, 0.3333, 0.1716], ["C", 1.0, 0.5, 0.1857], ["C", 0.1667, 0.8333, 0.1857], ["C", 0.0, 0.0, 0.1857], ["C", 0.1667, 0.3333, 0.1857], ["C", 0.3333, 0.6667, 0.1857], ["C", 0.3333, 0.1667, 0.1857], ["C", 0.5, 0.5, 0.1857], ["C", 0.6667, 0.8333, 0.1857], ["C", 0.5, 1.0, 0.1857], ["C", 0.6667, 0.3333, 0.1857], ["C", 0.8333, 0.6667, 0.1857], ["C", 0.8333, 0.1667, 0.1857], ["Si", 1.0, 0.5, 0.2288], ["Si", 0.1667, 0.8333, 0.2288], ["Si", 0.0, 0.0, 0.2288], ["Si", 0.1667, 0.3333, 0.2288], ["Si", 0.3333, 0.6667, 0.2288], ["Si", 0.3333, 0.1667, 0.2288], ["Si", 0.5, 0.5, 0.2288], ["Si", 0.6667, 0.8333, 0.2288], ["Si", 0.5, 1.0, 0.2288], ["Si", 0.6667, 0.3333, 0.2288], ["Si", 0.8333, 0.6667, 0.2288], ["Si", 0.8333, 0.1667, 0.2288], ["C", 0.1667, 0.6667, 0.2431], ["C", 0.3333, 0.0, 0.2431], ["C", 0.1667, 0.1667, 0.2431], ["C", 0.3333, 0.5, 0.2431], ["C", 0.5, 0.8333, 0.2431], ["C", 0.5, 0.3333, 0.2431], ["C", 0.6667, 0.6667, 0.2431], ["C", 0.8333, 0.0, 0.2431], ["C", 0.6667, 0.1667, 0.2431], ["C", 0.8333, 0.5, 0.2431], ["C", 0.0, 0.8333, 0.2431], ["C", 0.0, 0.3333, 0.2431], ["H", 0.1667, 0.6667, 0.2674], ["H", 0.3333, 0.0, 0.2674], ["H", 0.1667, 0.1667, 0.2674], ["H", 0.3333, 0.5, 0.2674], ["H", 0.5, 0.8333, 0.2674], ["H", 0.5, 0.3333, 0.2674], ["H", 0.6667, 0.6667, 0.2674], ["H", 0.8333, 0.0, 0.2674], ["H", 0.6667, 0.1667, 0.2674], ["H", 0.8333, 0.5, 0.2674], ["H", 0.0, 0.8333, 0.2674], ["H", 0.0, 0.3333, 0.2674], ["O", 0.1478, 0.8245, 0.6601], ["Ti", 0.1426, 0.5982, 0.8351], ["O", 0.827, 0.1696, 0.6612], ["Ti", 0.4686, 0.6193, 0.7364], ["O", 0.1115, 0.6341, 0.7131], ["Ti", 0.1705, 0.5084, 0.6873], ["O", 0.5074, 0.6886, 0.7762], ["O", 0.418, 0.9677, 0.7082], ["N", 0.6927, 0.3215, 0.9602], ["O", 0.1737, 0.1605, 0.9148], ["O", 0.2742, 0.797, 0.763], ["O", 0.1712, 0.1409, 0.7246], ["Ti", 0.7157, 0.8062, 0.7876], ["O", 0.3937, 0.2884, 0.8161], ["N", 0.2643, 0.5268, 0.7279], ["N", 0.9566, 0.5959, 0.7721], ["Ti", 0.4155, 0.2689, 0.8635], ["Ti", 0.6395, 0.4755, 0.6856], ["N", 0.609, 0.2965, 0.8576], ["N", 0.5456, 0.805, 0.7187], ["O", 0.3373, 0.6843, 0.9636], ["Ti", 0.1478, 0.6214, 0.7568], ["N", 0.8792, 0.0332, 0.7189], ["O", 0.1421, 0.0048, 0.784], ["O", 0.6317, 0.6001, 0.7178], ["Ti", 0.1473, 0.3772, 0.8722], ["O", 0.8722, 0.523, 0.9088], ["O", 0.7783, 0.3002, 0.8059], ["Ho", 0.3665, 0.4928, 0.8073], ["O", 0.8688, 0.033, 0.9059], ["O", 0.6904, 0.1559, 0.7349], ["N", 0.82, 0.5162, 0.7073], ["O", 0.6692, 0.3479, 0.6578], ["Ti", 0.1879, 0.3174, 0.741], ["Ho", 0.5031, 0.961, 0.7554], ["O", 0.8396, 0.6663, 0.9624], ["N", 0.1471, 0.8302, 0.9614], ["O", 0.493, 0.4786, 0.961], ["Ti", 0.026, 0.0114, 0.7533], ["N", 0.0319, 0.1839, 0.7692], ["Ho", 0.624, 0.1744, 0.6899], ["Ti", 0.1509, 0.9847, 0.9384], ["O", 0.8204, 0.6638, 0.6603], ["O", 0.6671, 0.6426, 0.882], ["O", 0.3121, 0.9842, 0.9054], ["O", 0.0104, 0.5172, 0.6603], ["Ti", 0.3219, 0.1014, 0.8025], ["O", 0.5461, 0.6621, 0.8349], ["Ti", 0.3398, 0.3028, 0.9383], ["Ti", 0.1836, 0.9112, 0.8759], ["Ti", 0.8181, 0.432, 0.8715], ["O", 0.4156, 0.1362, 0.7634], ["N", 0.3737, 0.3996, 0.7586], ["Ti", 0.4943, 0.3207, 0.7491], ["O", 0.5211, 0.3018, 0.7078], ["O", 0.0371, 0.8361, 0.9066], ["O", 0.0474, 0.327, 0.9089], ["Ho", 0.2284, 0.0012, 0.6938], ["O", 0.9912, 0.4411, 0.8568], ["N", 0.6793, 0.4404, 0.7636], ["N", 0.0128, 0.0101, 0.9603], ["N", 0.322, 0.6627, 0.6636], ["Ti", 0.823, 0.6116, 0.7429], ["N", 0.7201, 0.0835, 0.8489], ["O", 0.75, 0.247, 0.9033], ["O", 0.5166, 0.4993, 0.6595], ["O", 0.7059, 0.6164, 0.8023], ["O", 0.8672, 0.192, 0.9608], ["Ti", 0.0077, 0.1575, 0.9329], ["O", 0.7296, 0.9907, 0.7782], ["Ti", 0.4692, 0.8317, 0.6833], ["O", 0.4541, 0.0354, 0.811], ["O", 0.4634, 0.2997, 0.9084], ["Ti", 0.4633, 0.6056, 0.8735], ["Ho", 0.6636, 0.6509, 0.9316], ["O", 0.4764, 0.6725, 0.913], ["Ti", 0.9964, 0.671, 0.9402], ["N", 0.2771, 0.5803, 0.8555], ["Ho", 0.8973, 0.1118, 0.8171], ["Ti", 0.7334, 0.0708, 0.8902], ["Ti", 0.7435, 0.6926, 0.8412], ["Ti", 0.6268, 0.1683, 0.8298], ["O", 0.1702, 0.7728, 0.8505], ["N", 0.0018, 0.5212, 0.9609], ["N", 0.1476, 0.3417, 0.6645], ["Ti", 0.8643, 0.1604, 0.7427], ["O", 0.009, 0.3124, 0.7181], ["O", 0.6395, 0.8311, 0.6598], ["N", 0.65, 0.8194, 0.96], ["O", 0.1823, 0.5429, 0.7958], ["O", 0.3371, 0.1514, 0.6596], ["O", 0.4984, 0.9853, 0.9637], ["Ho", 0.5201, 0.1393, 0.9278], ["Ti", 0.9875, 0.6583, 0.6876], ["O", 0.517, 0.9985, 0.6569], ["O", 0.5589, 0.9603, 0.9078], ["Ti", 0.8523, 0.3534, 0.9398], ["O", 0.8414, 0.5712, 0.8435], ["N", 0.3367, 0.1553, 0.9604], ["Ti", 0.4958, 0.8165, 0.9414], ["N", 0.3524, 0.4048, 0.8718], ["N", 0.8279, 0.8768, 0.8239], ["O", 0.8439, 0.8169, 0.7574], ["O", 0.9938, 0.8118, 0.7119], ["Ho", 0.7859, 0.826, 0.6946], ["O", 0.2665, 0.0788, 0.8515], ["Ti", 0.9825, 0.1636, 0.6825], ["O", 0.1835, 0.32, 0.9616], ["O", 0.0895, 0.2533, 0.8422], ["N", 0.9869, 0.011, 0.6634], ["Ti", 0.7997, 0.4865, 0.7976]]}, "definitions": "The barrier for holes is the channel's valence edge less the insulator's, and that for electrons is the insulator's conduction edge less the channel's. By our own rule, the glass's valence edge passes over one filled level for every 20 anions, which in oxides usually puts it 0.2 to 0.7 eV under the highest, and with nitrogen can put it further. Its conduction edge passes over up to as many empty levels that are spread over fewer than ten atoms.", "run_times": ["r²SCAN and HSE06 on the channel's crystal in our DFT code (8 atoms): 8 s on 16 vCPUs (Intel Xeon).", "melt, quench and vibrations of the glass with PET-MAD, 6 runs (106 atoms): 894 to 1,368 s each on 4 vCPUs (AMD EPYC, Intel Xeon).", "r²SCAN relaxation of the glass in our DFT code, 6 runs (106 atoms): 441 to 1,061 s each on 16 vCPUs (AMD EPYC, Intel Xeon).", "levels of the glass in our DFT code, once with HSE06 and twice with dielectric-dependent PBE0, 6 runs (106 atoms): 370 to 602 s each on 16 vCPUs (AMD EPYC, Intel Xeon).", "melt and quench of the insulator on the channel with PET-MAD, 10 runs (279 atoms): 581 to 1,340 s each on 16 vCPUs (AMD EPYC, Intel Xeon).", "r²SCAN relaxation of the stack in our DFT code, 10 runs (375 atoms): 239 to 517 s each on 16 vCPUs (AMD EPYC, Intel Xeon)."]}